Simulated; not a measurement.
{"formula": "MoF5", "space_group": "Pbcm", "property": "effective masses", "method": {"name": "r²SCAN+U+rVV10 without spin–orbit coupling or phonons, as the bare bands' conductivity masses, averaged over each edge's carriers at 300 K", "program": "The DFT code and BoltzTraP2 26.3.1"}, "notes": ["A carrier's mass is the harmonic mean over directions.", "The distance to the next band is the least at one k-point, among the states within 0.1 eV of the edge.", "The moments are held in their order, which a real crystal may have lost at 300 K. Another order, even of nearly the same energy, can halve or double a heavy mass.", "Values are capped at 50 mₑ. A heavier mass is only rough, and the interpolation's noise can make it far too light.", "These masses can depend strongly on the U, and with the same U two codes differed by a quarter in one of our tests. Real carriers in such a crystal may hop as small polarons, which are left out.", "Coordinates of k are in the reciprocal axes of the conventional cell.", "The remaining notes are on the crystal's structure and ground state.", "r²SCAN+U+rVV10 can choose the wrong magnetic order, or give one to a crystal that really has none.", "A U can give moments to a compound with one d electron that really has none, as it does the metal SrVO₃, and VO₂, whose ions really pair."], "caution": "Some of these results are doubtful; see the notes after them.", "values": {"electron_mass_mₑ": "over 50", "electron_masses_by_direction_mₑ": {"along b": "over 50", "along c": "over 50", "along a": "over 50"}, "electron_density_of_states_mass_mₑ": 24, "effective_density_of_conduction_states_at_300_K_per_cm3": 2.9e+21, "conduction_bottom_at": "zone-boundary point k = (0, 0, 0.5)", "distance_to_the_next_conduction_band_of_its_spin_eV": 0.0, "hole_mass_mₑ": 18, "hole_masses_by_direction_mₑ": {"along c": 6.3, "along b": "over 50", "along a": "over 50"}, "hole_density_of_states_mass_mₑ": 23, "effective_density_of_valence_states_at_300_K_per_cm3": 2.8e+21, "valence_top_at": "zone-boundary point k = (0.5, 0, 0.5)", "distance_to_the_next_valence_band_of_its_spin_eV": 0.0}, "structure": {"cell": {"a": 7.585, "b": 7.787, "c": 5.902}, "sites": [["Mo", "4d", 0.2402, 0.0869, 0.25], ["F", "4c", 0.1498, 0.25, 0], ["F", "4d", 0.0106, 0.02, 0.25], ["F", "4d", 0.4243, 0.235, 0.25], ["F", "8e", 0.3168, 0.5568, 0.5233]], "relaxed_in": "r²SCAN+U+rVV10 (U = 2.7 eV on Mo)", "starting_structure": "a guess, made by putting other elements into another crystal's structure, and relaxing or resizing it with learned potentials"}, "ground_state": {"method": "r²SCAN+U+rVV10", "program": "dft", "energy_above_hull_meV_per_atom": 9, "magnetic_order": "antiferromagnetic"}, "notes_on_the_results": {"notes": ["The conduction band comes within 0.02 eV of its bottom at a point near k = (0.25, 0, 0.5) too.", "Electrons, whose edge lies at the zone-boundary point k = (0, 0, 0.5): 50 mₑ along b, 60 along c and 370 along a, with a harmonic mean of 77. Their band comes within 0.02 eV of that edge at a point near k = (0.25, 0, 0.5), where the gap counts as direct. Their density-of-states mass, with all bands and valleys, is 23.8 mₑ. At the edge's own wavevector, the next band of its spin lies 0.08 eV higher. Among the states within 0.1 eV of the edge, that vertical distance falls to zero.", "The valence band comes within 0.02 eV of its top at a point near k = (0.25, 0, 0.5) too.", "Holes, whose edge lies at the zone-boundary point k = (0.5, 0, 0.5): 6.33 mₑ along c, 210 along b and 990 along a, with a harmonic mean of 18.3. Their band comes within 0.02 eV of that edge at a point near k = (0.25, 0, 0.5), where the gap counts as direct. Their density-of-states mass, with all bands and valleys, is 22.9 mₑ. At the edge's own wavevector, the next band of its spin lies 0.02 eV lower. Among the states within 0.1 eV of the edge, that vertical distance falls to zero.", "HSE06 puts the conduction bottom at zone-boundary point k = (0.5, 0, 0.5), so the electrons' masses may differ from these.", "The remaining notes are on the crystal's structure and ground state.", "The crystal lies 9 meV per atom above another structure of this formula, one from the Materials Project in space group C2/m.", "The gap in r²SCAN+U+rVV10 may be too narrow, but a U on Mo or W can also open a gap in a crystal that is really a metal."], "on_the_method": {"known_error": "We have no test on magnets or on bands as narrow as its electrons' and holes', whose masses depend strongly on the functional and the U, and whose real carriers often hop as small polarons."}}, "run_times": {"this_property": ["r²SCAN+U+rVV10 single point with band energies, 5 runs (24 atoms, 120 k-points, spin-polarised): from 20 s (bands at 1 k-point) to 1.7 min (bands at 320 k-points) on 16 vCPUs (AMD EPYC), summing to 5.3 min.", "BoltzTraP2, band interpolation and Boltzmann transport (24 atoms, 12 bands, 137 irreducible k-points): 5 s on 4 vCPUs (AMD EPYC).", "Together these used 85 vCPU-minutes."]}}